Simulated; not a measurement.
{"formula": "Ca3PtGa3Si2", "space_group": "P-62m", "property": "electric field gradients and quadrupole couplings", "method": {"name": "r²SCAN", "program": "dft", "known_error": "These runs use's own PAW data, which differ from the ground state's."}, "notes": ["The gradients are for atoms at rest. Vzz is the tensor's principal value of largest size. A coupling is the size of eQVzz/h, for the isotope's tabulated quadrupole moment Q (Stone, IAEA, INDC(NDS)-0833, 2021).", "Spin–orbit coupling is left out, which can move the gradients at and beside Pt. In our tests it moved some heavy elements' by next to nothing, and Bi's in Bi₂Se₃ by over half.", "We haven't compared a gradient at Pt with measurement, so the known error doesn't cover it."], "caution": "Some of these results are doubtful; see the notes after them.", "values": {"sites": {"Ca": {"Vzz_1e21_V_per_m2": -0.72, "asymmetry": 0.58, "isotope": "43Ca", "quadrupole_coupling_size_MHz": 0.714, "highest_NQR_line_MHz": 0.148}, "Pt": {"Vzz_1e21_V_per_m2": 1.76, "asymmetry": 0.0, "Vzz_axis": "along c"}, "Ga": {"Vzz_1e21_V_per_m2": -6.06, "asymmetry": 0.25, "isotope": "69Ga", "quadrupole_coupling_size_MHz": 25.1, "highest_NQR_line_MHz": 12.7}, "Si": {"Vzz_1e21_V_per_m2": -6.44, "asymmetry": 0.0}}}, "structure": {"cell": {"a": 6.875, "c": 4.336}, "sites": [["Ca", "3f", 0.424, 0, 0], ["Pt", "1a", 0, 0, 0], ["Ga", "3g", 0.7619, 0, 0.5], ["Si", "2d", "1/3", "2/3", 0.5]], "relaxed_in": "r²SCAN", "starting_structure": "a calculated one from the Alexandria database"}, "ground_state": {"method": "r²SCAN", "program": "dft", "energy_above_hull_meV_per_atom": 90, "magnetic_order": "none"}, "notes_on_the_results": {"notes": ["By Löwdin's projections in the DFT code, Pt's d orbitals hold 8.97 electrons, and dxy + dx²−y² − (dxz + dyz)/2 − dz² is +0.17, with z along the axis of Vzz. These counts move charge from anions to cations, so they compare only between sites with like neighbours, and to about 0.03 electron. A positive imbalance makes Vzz more positive, but uneven p orbitals, which aren't counted, often outweigh it.", "The gradient at Pt is what is left of large parts that cancel.", "At Ca, Ga and Si, a coarser mesh of k-points may change the gradient by up to a quarter, or by 0.04 × 10²¹ V/m² where it is small."]}, "run_times": {"this_property": ["r²SCAN single point with electric field gradients (9 atoms, 2,736 k-points): 63 s on 4 vCPUs (Intel Xeon).", "r²SCAN single point with electric field gradients on a coarser k-mesh as a check (9 atoms, 1,500 k-points): 13 s on 4 vCPUs (AMD EPYC).", "r²SCAN single point (9 atoms, 588 k-points): 37 s on 4 vCPUs (Intel Xeon).", "Together these used 7.5 vCPU-minutes."]}}